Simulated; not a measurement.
{"formula": "FeVO4", "space_group": "P2/c", "property": "quasiparticle band gap", "method": {"name": "G₀W₀ from r²SCAN, without phonons or spin–orbit coupling, but for the values that name the coupling", "program": "VASP 6.6.1", "known_error": "In our tests on 16 magnetic insulators of 3d metals, G₀W₀ from r²SCAN missed the measured gap, mostly an optical one, by 0.35 eV on average and by 1.1 at worst, and was usually too narrow."}, "notes": ["The d orbitals of Fe are filled as in the ground state, but neither r²SCAN nor G₀W₀ has a U.", "Whether the gap is direct is judged in the zone of the magnetic cell, which is twice as large as the crystal's primitive cell and folds its bands.", "VASP gives the quasiparticle levels, in the ground state's magnetic order, and our own scripts extrapolate them in k-points and basis and interpolate them between k-points.", "The remaining notes are on the crystal's structure and ground state.", "r²SCAN+U can choose the wrong magnetic order, or give one to a crystal that really has none."], "caution": "The crystal's structure or ground state is in some doubt; see the notes after the results.", "values": {"band_gap_eV": 2.14, "gap_type": "indirect, but nearly direct", "least_direct_gap_eV": 2.24, "numerical_error_eV": 0.19, "band_gap_with_spin_orbit_eV": 2.14, "band_gap_in_r²SCAN_eV": 1.33, "quasiparticle_weight_at_valence_top": 0.7, "quasiparticle_weight_at_conduction_bottom": 0.64}, "measured": ["Measured on FeVO4 (phase I, P-1): band gap 2.1 eV.", "Measured on FeVO4 (P-1): optical gap 2.1 eV."], "structure": {"cell": {"a": 4.504, "b": 5.512, "c": 4.796, "beta": 90.55}, "sites": [["Fe", "2e", 0, 0.1818, 0.25], ["V", "2f", 0.5, 0.6808, 0.25], ["O", "4g", 0.242, 0.124, 0.597], ["O", "4g", 0.28, 0.389, 0.0636]], "relaxed_in": "r²SCAN+U (U = 2.5 eV on Fe and 1 eV on V)", "starting_structure": "a calculated one from the Open Quantum Materials Database"}, "ground_state": {"method": "r²SCAN+U", "program": "our DFT code", "energy_above_hull_meV_per_atom": 31, "band_gap_eV": 1.85, "magnetic_order": "antiferromagnetic"}, "notes_on_the_results": {"notes": ["In r²SCAN+U the conduction-band bottom lies elsewhere.", "By their charge within the atoms' spheres, at the nearest k-points that were calculated, the states at the top are 54% O p and 27% Fe d, and those at the bottom 57% Fe d and 25% V d. In these runs r²SCAN's own gap is 1.33 eV. The electrons' permittivity ε∞, in the RPA on r²SCAN's orbitals, is 8.9 on the finest mesh. The quasiparticles' weights Z are 0.70 at the top and 0.64 at the bottom.", "Convergence: meshes of 8 and 12 k-points, with the screening and the empty bands cut off at 100 eV, put the two edge states 2.38 eV apart. Extrapolating the mesh changes that by 0.00 eV, and extrapolating the basis by −0.25 eV. These steps are numerical, and only their sum is G₀W₀'s gap. The basis's effect was found on a coarse mesh, in the chemical cell with parallel spins, with cutoffs of up to 400 eV, and carried to these states by a fit on their orbitals. The gap's numerical error is about ±0.19 eV, mostly from the basis.", "With spin–orbit coupling and the spins along c, the gap is 2.14 eV. The shifts are those of like states in self-consistent r²SCAN+U, at the edges' k-points and others near them in energy. That run has a U of 4 eV, starts from the collinear filling of the d orbitals, and tries no other.", "The remaining notes are on the crystal's structure and ground state.", "Another structure of this formula, a measured one (COD 1525160) in space group P-1, lies 30 meV per atom below the crystal."]}, "run_times": {"this_property": ["Our DFT code, r²SCAN+U single point with band energies (24 atoms, 168 k-points, bands at 3 k-points, spin-polarised): 10 s on 16 vCPUs (AMD EPYC)."]}}